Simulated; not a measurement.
{"formula": "CaTiF6", "space_group": "R-3", "property": "dielectric response", "method": {"name": "r²SCAN perturbation theory, at 0 K", "program": "dft", "known_error": "In our tests against measurements, in r²SCAN, electronic permittivities under 5, in transition metals' compounds, were typically 10% off (4 crystals), and static ones under 20 were 4% off (85, mostly measured at room temperature)."}, "notes": ["The indices and the reflectance, at normal incidence, hold well below the gap and above the vibrations, and the polarisability is by Clausius and Mossotti's relation. A single permittivity is a mean over directions, and the single index and the reflectance follow from the mean electronic permittivity. The principal indices are listed lowest first, and the birefringence is their spread.", "Tensors have x along a and y in the plane of a and b, and a Born tensor is that of the atom at its site's listed position, with a row for each direction of the field.", "The listed frequencies are harmonic, at Γ and transverse, with each degenerate set given once. Stability away from Γ wasn't calculated.", "The remaining notes are on the crystal's structure and ground state.", "The gap of a halide in r²SCAN is typically 25 to 35% too narrow, by our tests."], "structure": {"cell": {"a": 5.659, "c": 14.306}, "sites": [["Ca", "3a", 0, 0, 0], ["Ti", "3b", 0, 0, 0.5], ["F", "18f", 0.0326, 0.4457, 0.2422]], "relaxed_in": "r²SCAN", "starting_structure": "a calculated one from the Materials Project"}, "values": {"static_permittivity": 6.14, "electronic_permittivity": 2.11, "ionic_permittivity": 4.03, "refractive_index": 1.45, "principal_refractive_indices": [1.451, 1.451, 1.455], "birefringence": 0.004, "reflectance_below_the_gap": 0.034, "electronic_polarisability_Å3_per_formula_unit": 8.53, "static_permittivity_tensor": [[6.03, 0, 0], [0, 6.03, 0], [0, 0, 6.36]], "electronic_permittivity_tensor": [[2.11, 0, 0], [0, 2.11, 0], [0, 0, 2.12]], "born_charges_e": [{"site": "Ca", "mean": 2.69, "tensor": [[2.67, -0.22, 0], [0.22, 2.67, 0], [0, 0, 2.75]]}, {"site": "Ti", "mean": 4.47, "tensor": [[4.46, 0.2, 0], [-0.2, 4.46, 0], [0, 0, 4.49]]}, {"site": "F", "mean": -1.19, "tensor": [[-1.33, -0.55, 0.67], [-0.55, -1.05, 0.52], [0.67, 0.51, -1.21]]}], "infrared_active_frequencies_cm-1": [140, 143, 201, 209, 332, 336, 546, 549], "permittivity_that_each_adds": [0.12, 0.22, 1.59, 0.76, 0.05, 0.13, 0.77, 0.39], "other_optical_frequencies_cm-1": [55, 103, 268, 277, 487, 645], "highest_polar_longitudinal_frequency_cm-1": 703}, "ground_state": {"method": "r²SCAN", "program": "dft", "energy_above_hull_meV_per_atom": 0, "magnetic_order": "none"}, "notes_on_the_results": {"notes": ["Of the 4.03 that the ions add to the mean permittivity, 1.59 comes from the vibration at 201 cm⁻¹ (kinetic energy 48% F and 46% Ca), 0.77 from that at 546 cm⁻¹ (58% F and 42% Ti) and 0.76 from that at 209 cm⁻¹ (62% F and 33% Ca). The lowest vibration that adds 0.1 or more is at 140 cm⁻¹ (96% F), and adds 0.12. The polar vibrations' mean frequency, weighted by what each adds and taken over inverse squares, is 225 cm⁻¹.", "The lowest optical vibration's kinetic energy is 100% F, and the highest one's 100% F.", "The structure's symmetry forbids piezoelectricity."]}, "run_times": {"this_property": ["r²SCAN DFPT Γ-point phonons, permittivity and Born charges with their ground state (8 atoms, 4×4×4 k-mesh, further k-points of its own for the field's response): 16 s on 16 vCPUs (Intel Xeon)."]}}